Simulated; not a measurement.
{"formula": "Zn5TeSe4", "space_group": "R3m", "property": "dielectric response", "method": {"name": "r²SCAN perturbation theory, at 0 K", "program": "dft", "known_error": "In our tests against measurements, in r²SCAN, electronic permittivities of main-group and closed-shell compounds were typically 4% too high (65 crystals), and static ones under 20 were 4% off (85, mostly measured at room temperature)."}, "notes": ["In our tests on crystals that have gaps under 1.5 eV and no Pb or Bi, the electronic permittivity was up to 40% off.", "The indices and the reflectance, at normal incidence, hold well below the gap and above the vibrations, and the polarisability is by Clausius and Mossotti's relation. A single permittivity is a mean over directions, and the single index and the reflectance follow from the mean electronic permittivity. The principal indices are listed lowest first, and the birefringence is their spread.", "Tensors have x along a and y in the plane of a and b, and a Born tensor is that of the atom at its site's listed position, with a row for each direction of the field. An element's sites are numbered in the structure's order.", "The listed frequencies are harmonic, at Γ and transverse, with each degenerate set given once. Stability away from Γ wasn't calculated.", "The static permittivity is for a cell that keeps its shape, so it leaves out any part from a piezoelectric strain.", "The values leave out spin–orbit coupling.", "The remaining notes are on the crystal's structure and ground state.", "With spin–orbit coupling a gap in r²SCAN is usually too narrow, so it needn't be nearer the real one than the gap without."], "caution": "Some of these results are doubtful; see the notes after them.", "values": {"static_permittivity": 9.86, "electronic_permittivity": 6.77, "ionic_permittivity": 3.09, "refractive_index": 2.6, "principal_refractive_indices": [2.596, 2.604, 2.604], "birefringence": 0.008, "reflectance_below_the_gap": 0.198, "electronic_polarisability_Å3_per_formula_unit": 37.5, "static_permittivity_tensor": [[9.92, 0, 0], [0, 9.92, 0], [0, 0, 9.75]], "electronic_permittivity_tensor": [[6.78, 0, 0], [0, 6.78, 0], [0, 0, 6.74]], "born_charges_e": [{"site": "Zn1", "mean": 1.87, "tensor": [[1.86, 0, 0], [0, 1.86, 0], [0, 0, 1.88]]}, {"site": "Zn2", "mean": 2.12, "tensor": [[2.11, 0, 0], [0, 2.11, 0], [0, 0, 2.13]]}, {"site": "Zn3", "mean": 2.14, "tensor": [[2.13, 0, 0], [0, 2.13, 0], [0, 0, 2.16]]}, {"site": "Zn4", "mean": 2.04, "tensor": [[2.06, 0, 0], [0, 2.06, 0], [0, 0, 1.99]]}, {"site": "Zn5", "mean": 2.13, "tensor": [[2.12, 0, 0], [0, 2.12, 0], [0, 0, 2.15]]}, {"site": "Te", "mean": -1.75, "tensor": [[-1.74, 0, 0], [0, -1.74, 0], [0, 0, -1.77]]}, {"site": "Se1", "mean": -2.12, "tensor": [[-2.14, 0, 0], [0, -2.14, 0], [0, 0, -2.08]]}, {"site": "Se2", "mean": -2.14}, {"site": "Se3", "mean": -2.14, "tensor": [[-2.12, 0, 0], [0, -2.12, 0], [0, 0, -2.16]]}, {"site": "Se4", "mean": -2.13, "tensor": [[-2.12, 0, 0], [0, -2.12, 0], [0, 0, -2.15]]}], "infrared_active_frequencies_cm-1": [35, 38, 50, 54, 86, 91, 150, 156, 191, 194, 194, 195, 196, 199, 208, 220, 232, 239], "permittivity_that_each_adds": [0.0, 0.0, 0.0, 0.0, 0.0, 0.0, 0.0, 0.02, 0.45, 0.31, 1.28, 0.11, 0.01, 0.38, 0.51, 0.02, 0.0, 0.0], "other_optical_frequencies_cm-1": [], "highest_polar_longitudinal_frequency_cm-1": 243}, "structure": {"cell": {"a": 4.072, "c": 49.845}, "sites": [["Zn", "3a", 0, 0, 0], ["Zn", "3a", 0, 0, 0.1946], ["Zn", "3a", 0, 0, 0.398], ["Zn", "3a", 0, 0, 0.593], ["Zn", "3a", 0, 0, 0.7963], ["Te", "3a", 0, 0, 0.6459], ["Se", "3a", 0, 0, 0.049], ["Se", "3a", 0, 0, 0.2439], ["Se", "3a", 0, 0, 0.4473], ["Se", "3a", 0, 0, 0.8456]], "relaxed_in": "r²SCAN", "starting_structure": "a calculated one from the Alexandria database"}, "ground_state": {"method": "r²SCAN", "program": "dft", "energy_above_hull_meV_per_atom": 20, "magnetic_order": "none"}, "notes_on_the_results": {"notes": ["The k-mesh may be coarse for the vibrations. It wasn't refined further, since a small error in their forces would change the static permittivity by under 4%.", "The least direct gap is only 0.98 eV in r²SCAN, whose gaps are usually too narrow, so the electronic permittivity and the figures that follow from it may be too large. In our tests r²SCAN's ε∞ was 7% above measurement in GaAs, but 29% in Cu₂O, whose band edge has d states.", "Of the 3.09 that the ions add to the mean permittivity, 1.28 comes from the vibration at 194 cm⁻¹ (kinetic energy 53% Zn and 46% Se), 0.51 from that at 208 cm⁻¹ (54% Zn and 43% Se) and 0.45 from that at 191 cm⁻¹ (63% Zn, 25% Te and 12% Se). The polar vibrations' mean frequency, weighted by what each adds and taken over inverse squares, is 196 cm⁻¹.", "The lowest optical vibration's kinetic energy is 42% Zn, 34% Te and 25% Se, and the highest one's 54% Zn and 45% Se.", "The remaining notes are on the crystal's structure and ground state.", "Without spin–orbit coupling, a narrow gap in r²SCAN of a compound of Sb, Te, Hg or Tl can be too wide as well as too narrow."]}, "run_times": {"this_property": ["r²SCAN DFPT Γ-point phonons, permittivity and Born charges with their ground state (10 atoms, 121 k-points, 289-point k-mesh for the density and further k-points of its own for the field's response): 2.3 min on 16 vCPUs (AMD EPYC)."]}}